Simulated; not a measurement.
{"formula": "Pd3PtB", "space_group": "Immm", "property": "electric field gradients and quadrupole couplings", "method": {"name": "r²SCAN", "program": "our DFT code", "known_error": "These runs use's own PAW data, which differ from the ground state's."}, "notes": ["The gradients are for atoms at rest. Vzz is the tensor's principal value of largest size. A coupling is the size of eQVzz/h, for the isotope's tabulated quadrupole moment Q (Stone, IAEA, INDC(NDS)-0833, 2021). A site's number counts its element's sites in the structure's order.", "Spin–orbit coupling is left out, which can move the gradients at and beside Pt. In our tests it moved some heavy elements' by next to nothing, and Bi's in Bi₂Se₃ by over half.", "We haven't compared a gradient at Pt with measurement, so the known error doesn't cover it."], "caution": "Some of these results are doubtful; see the notes after them.", "structure": {"cell": {"a": 5.673, "b": 6.109, "c": 7.95}, "sites": [["Pd", "4e", 0.2509, 0, 0], ["Pd", "8l", 0, 0.2492, 0.2595], ["Pt", "4f", 0.2568, 0.5, 0], ["B", "4g", 0, 0.2532, 0]], "relaxed_in": "r²SCAN", "starting_structure": "a calculated one from the Alexandria database"}, "values": {"sites": {"Pd1": {"Vzz_1e21_V_per_m2": -3.14, "asymmetry": 0.78, "isotope": "105Pd", "quadrupole_coupling_size_MHz": 50.2, "highest_NQR_line_MHz": 13.8}, "Pd2": {"Vzz_1e21_V_per_m2": 5.55, "asymmetry": 0.13, "isotope": "105Pd", "quadrupole_coupling_size_MHz": 88.5, "highest_NQR_line_MHz": 26.5}, "Pt": {"Vzz_1e21_V_per_m2": 2.65, "asymmetry": 0.33, "Vzz_axis": "along b"}, "B": {"Vzz_1e21_V_per_m2": 0.14, "asymmetry": 0.15, "isotope": "11B", "quadrupole_coupling_size_MHz": 0.14, "highest_NQR_line_MHz": 0.07}}}, "ground_state": {"method": "r²SCAN", "program": "our DFT code", "energy_above_hull_meV_per_atom": 0, "magnetic_order": "none"}, "notes_on_the_results": {"notes": ["By Löwdin's projections in our DFT code, Pt's d orbitals hold 8.92 electrons, and dxy + dx²−y² − (dxz + dyz)/2 − dz² is +0.09, with z along the axis of Vzz. These counts move charge from anions to cations, so they compare only between sites with like neighbours, and to about 0.03 electron. A positive imbalance makes Vzz more positive, but uneven p orbitals, which aren't counted, often outweigh it.", "The gradient at Pd1, Pd2 and Pt is what is left of large parts that cancel. In our repeats of gradients over 0.3 × 10²¹ V/m² that passed our other checks, our DFT code's and VASP's sizes differed by over a quarter at 3 of 36 sites of Pd.", "At Pd1, Pd2 and B, a coarser mesh of k-points may change the gradient by up to a quarter, or by 0.04 × 10²¹ V/m² where it is small."]}, "run_times": {"this_property": ["Our DFT code, r²SCAN single point with electric field gradients (10 atoms, 3,072 k-points): 84 s on 4 vCPUs (Intel Xeon).", "Our DFT code, r²SCAN single point with electric field gradients on a coarser k-mesh as a check (10 atoms, 11×11×11 k-mesh): 78 s on 4 vCPUs (Intel Xeon).", "Our DFT code, r²SCAN single point (10 atoms, 640 k-points): 34 s on 4 vCPUs (AMD EPYC).", "Together these used 13 vCPU-minutes."]}}